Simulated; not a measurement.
{"formula": "Zr3N4", "space_group": "I-43d", "property": "Seebeck coefficient against doping and temperature", "of": {"carriers": "holes"}, "method": {"name": "Boltzmann equation at a constant relaxation time, on r²SCAN's bands with spin–orbit coupling", "program": "The DFT code and BoltzTraP2 26.3.1", "known_error": "In our tests on 18 doped crystals with gaps under 1 eV in r²SCAN, it missed 76 measured coefficients by 24 μV/K in the median, and nine in ten by under 100."}, "notes": ["BoltzTraP2 interpolated the bands from 42 k-points that symmetry leaves distinct, and misses further points near the edges by about 1 meV.", "Each mass is that of one parabolic band with as many holes and the same conductivity or Seebeck coefficient. Those are of the holes alone, and count the undoped crystal's own among them.", "While one sign of carrier conducts, the coefficient depends on how the relaxation time changes with energy, and not on its length. The second set of values has scattering in proportion to the density of states, which in doped crystals missed measurements by more, nearly always falling short, and sometimes had the wrong sign.", "Doping only moves the Fermi level in the static crystal's bands, which is crude at 10²¹ per cm³. Phonon drag and polarons are left out, and whether the crystal can be so doped or so heated isn't calculated.", "The remaining notes are on the crystal's structure and ground state.", "The measured crystal that matches it was made under high pressure, and may be only metastable at normal pressure.", "A real form can lie above another if it is made at high pressure or temperature. DFT can also misrank two forms, as r²SCAN puts rutile above anatase, and hcp Co above bcc."], "caution": "Some of these results are doubtful; see the notes after them.", "values": {"net_doping_per_cm3": [1e+18, 1e+19, 1e+20, 1e+21], "seebeck_coefficient_microvolt_per_K": {"300 K": [531, 336, 163, 53], "600 K": [643, 446, 256, 99], "900 K": [554, 505, 312, 139]}, "seebeck_coefficient_with_scattering_by_density_of_states_microvolt_per_K": {"300 K": [462, 268, 104, 31], "600 K": [570, 374, 190, 59], "900 K": [252, 430, 244, 84]}, "conductivity_over_relaxation_time_1e18_per_ohm_m_s": {"300 K": [0.033, 0.33, 3.2, 31], "600 K": [0.032, 0.32, 3.1, 30], "900 K": [0.036, 0.31, 3.0, 29]}, "undoped_seebeck_coefficient_microvolt_per_K": {"600 K": -284, "900 K": -183}, "undoped_seebeck_coefficient_with_scattering_by_density_of_states_microvolt_per_K": {"600 K": -661, "900 K": -467}, "undoped_conductivity_over_relaxation_time_1e18_per_ohm_m_s": {"600 K": 0.0005, "900 K": 0.022}, "undoped_carriers_of_each_sign_per_cm3": {"600 K": 5300000000000000.0, "900 K": 2.5e+17}, "fermi_level_below_the_valence_band_top_eV": {"300 K": [-0.09, -0.03, 0.05, 0.23], "600 K": [-0.25, -0.13, 0.0, 0.21], "900 K": [-0.42, -0.25, -0.06, 0.19]}, "conductivity_mass_in_electron_masses": {"300 K": [0.85, 0.86, 0.89, 0.91], "600 K": [0.89, 0.89, 0.9, 0.93], "900 K": [0.92, 0.92, 0.93, 0.97]}, "seebeck_mass_in_electron_masses": {"300 K": [1.3, 1.4, 1.5, 1.8], "600 K": [1.6, 1.6, 1.7, 1.8], "900 K": [1.7, 1.7, 1.7, 1.8]}, "highest_power_factor_over_relaxation_time_1e10_W_per_m_K2_s": {"300 K": 10, "600 K": 31, "900 K": 56}, "doping_at_that_power_factor_per_cm3": {"300 K": 4e+20, "600 K": 6e+20, "900 K": 1e+21}, "seebeck_coefficient_at_that_power_factor_microvolt_per_K": {"300 K": 90, "600 K": 126, "900 K": 139}, "with_a_coefficient_of_at_least_100_microvolt_per_K": {"highest_power_factor_over_relaxation_time_1e10_W_per_m_K2_s": {"300 K": 10}, "doping_at_that_power_factor_per_cm3": {"300 K": 3e+20}, "seebeck_coefficient_at_that_power_factor_microvolt_per_K": {"300 K": 100}}, "gap_of_these_bands_eV": 0.98}, "structure": {"cell": {"a": 6.776}, "sites": [["Zr", "12a", 0.375, 0, 0.25], ["N", "16c", 0.0647, 0.0647, 0.0647]], "relaxed_in": "r²SCAN", "starting_structure": "a measured one from the Crystallography Open Database"}, "ground_state": {"method": "r²SCAN", "program": "dft", "energy_above_hull_meV_per_atom": 61, "magnetic_order": "none"}, "notes_on_the_results": {"notes": ["The undoped crystal's own electrons and holes change the coefficient by 10 μV/K or more up to 10¹⁸ per cm³ at 900 K, and the second set's often at heavier doping and lower temperature too. Those values hang on the gap, and on giving electrons and holes the same relaxation time. r²SCAN usually makes a gap too narrow. HSE06 gives these bands a gap of 1.53 eV.", "The bands have a gap of 0.98 eV, against a gap of 1.01 eV without spin–orbit coupling.", "Within 0.3 eV of their top, the valence bands have maxima at Γ (one valley, shared by 2 bands) and at Γ (one valley, 0.08 eV lower).", "The undoped values hang on the gap, and the coefficient above all on the assumption that electrons and holes have the same relaxation time. At 600 K they hold only for a perfect crystal, since a real one's defects can outnumber so few carriers. At 300 K the gap is too wide for the sums to give them.", "The highest power factor is sought among the dopings of 10¹⁷ to 10²¹ per cm³ that give the coefficient the carriers' own sign, and leave the Fermi level within 0.5 eV of the gap. At 900 K it is still rising at one of those limits. At 300 K its coefficient is under 100 μV/K in size, so the carriers' own conduction of heat would leave a poor thermoelectric.", "The remaining notes are on the crystal's structure and ground state.", "The crystal lies 61 meV per atom above another structure of this formula, one from the Materials Project in space group Pnma.", "At its size, the gap in r²SCAN is typically 20 to 40% too narrow, by our tests, and can be under half the real one."]}, "run_times": {"this_property": ["r²SCAN+SOC single point with band energies, 3 runs (14 atoms, 4×4×4 k-mesh): from 9 s (bands at 11 k-points) to 14 s (bands at 31 k-points) on 16 vCPUs (AMD EPYC), summing to 35 s.", "BoltzTraP2, band interpolation and Boltzmann transport (14 atoms, 18 bands, 42 irreducible k-points): 7 s on 4 vCPUs (AMD EPYC).", "BoltzTraP2, band interpolation and search for valleys (14 atoms, 18 bands, 42 irreducible k-points): 4 s on 4 vCPUs (AMD EPYC).", "Together these used 10 vCPU-minutes."]}}